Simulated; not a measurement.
{"formula": "SrCa2Ag2", "space_group": "I4/mmm", "property": "optical response and colour of a metal", "method": {"name": "r²SCAN", "program": "dft", "known_error": "In our tests on 21 metals, its reflectance near 633 nm missed the measured one by 4 percentage points in the median, but by 19 to 28 in copper, TiN and AuAl₂, and in an earlier test by 38 in VN."}, "notes": ["The spectrum is that of independent particles, without local fields or spin–orbit coupling. The free electrons' damping isn't calculated, but taken as 0.1 eV. The transitions between bands are smeared by 0.1 eV, and their lifetimes, which would smooth peaks and dips, are left out.", "A reflectance is a flat surface's at normal incidence, and the colour is that of its mirror reflection in daylight. They and ε are means over polarisations. The film is free-standing and has that mean ε, and the sunlight is AM1.5G. The sphere is far smaller than the wavelength, and a value for a range is a mean over photon energy.", "r²SCAN puts the filled d bands of Ag too high, so any transitions from them begin too low, in a true metal by some tenths of an eV.", "The lowest plasmon is taken as the first energy at which ε₁ rises through zero with an ε₂ under 2, or under 5 if that zero is sharp. The strongest peak of energy loss can lie far higher."], "structure": {"cell": {"a": 4.868, "c": 13.432}, "sites": [["Sr", "2a", 0, 0, 0], ["Ca", "4d", 0, 0.5, 0.25], ["Ag", "4e", 0, 0, 0.3973]], "relaxed_in": "r²SCAN", "starting_structure": "a calculated one from the Alexandria database"}, "values": {"unscreened_plasma_energy_of_free_electrons_eV": 3.79, "least_unscreened_plasma_energy_over_polarisations_eV": 3.61, "polarisation_of_plasmon_and_onset": "along c", "lowest_plasmon_eV": 4.26, "interband_onset_eV": null, "width_of_clear_window_above_plasmon_eV": 0.0, "reflectance_percent": {"450 nm": 65, "550 nm": 72, "633 nm": 75, "650 nm": 76}, "permittivity_at_633_nm": {"ε1": -10, "ε2": 6.3}, "interband_ε2": {"0.5 eV": 54, "0.75 eV": 40, "1 eV": 33, "1.25 eV": 25, "1.5 eV": 18, "2 eV": 5.9, "3 eV": 2.0, "5 eV": 2.7}, "plasmonic_quality_−ε1/ε2_at_633_nm": 1.6, "colour_CIELAB": {"L*": 88, "a*": -2, "b*": 6, "C*": 6}, "sunlight_absorbed_by_an_opaque_piece_percent": 29, "daylight_through_a_10_nm_film_percent": 53, "width_of_hyperbolic_range_eV": 0.0, "absorption_of_a_small_sphere_in_water_um2_per_um3": {"400 to 700 nm": 63, "700 to 1350 nm": 4.5}, "mean_interband_ε2_from_800_to_2500_nm": 33}, "ground_state": {"method": "r²SCAN", "program": "dft", "energy_above_hull_meV_per_atom": 83, "magnetic_order": "none"}, "notes_on_the_results": {"notes": ["The free electrons' plasma energy is 3.79 eV (3.6 across c and 4.1 along c). The plasmon is given for light polarised along c, where the crystal conducts best. With the transitions between bands, the lowest plasmon lies at 4.26 eV, where that polarisation's ε₁ rises through zero and ε₂, with the free electrons' part, is 1.5. By axis, the lowest plasmons are: none under 8 eV (a zero at 3.63 eV is too damped) across c and 4.26 eV along c.", "Up to 8 eV, the mean ε₂ of the transitions between bands has local peaks of 2.7 at 3.8 eV and 4.0 at 5.6 eV. For light polarised along c, the ε₂ of the transitions between bands is already over 1 at 0.3 eV, the lowest energy that is looked at, so no onset is given. It is over 1 at the plasmon, so no clear window, in which it would stay under 1, opens there.", "At 633 nm, depending on the polarisation, it reflects 73% across c and 80% along c, a contrast of 7 points.", "Between 0.5 and 5 eV, a small sphere of it in water absorbs with its most prominent peak at 2.91 eV, where its cross-section for each volume is 133 μm² per μm³ and ε is −2.9 + 2.1i for the polarisation that absorbs most. The sphere's plasmon needs ε₁ near −3.5 and a small ε₂.", "From 7.81 eV to 8 eV, the highest that is looked at, ε₁ is negative for one polarisation and positive for another, and that is the widest of several such stretches. But to count as hyperbolic it has to be larger in size than ε₂ in both, and no such range is 0.05 eV wide. Within that stretch it comes nearest at 7.99 eV, where ε is −0.28 + 0.93i across c and 0.13 + 0.98i along c."]}, "run_times": {"this_property": ["r²SCAN single point with independent-particle optics (5 atoms, 400 k-points, 200-point k-mesh for the optics, 95 bands, k·p interpolation between the k-points): 47 s on 4 vCPUs (Intel Xeon)."]}}